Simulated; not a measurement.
{"material": "amorphous Ta₅₅Hf₂₇Al₁₈ oxide", "nominal_atomic_percent": {"Al": 5.65, "Hf": 8.48, "O": 68.6, "Ta": 17.27}, "how_its_cells_were_made": "The learned potential PET-MAD-S 1.6 cooled 6 melts of about 99 atoms (starting temperature 4000 to 4500 K) at 89 to 99 K/ps, with its pressure corrected to DFT's, to 45% of their starting temperature, and then to 300 K in a few ps. VASP, in r²SCAN+rVV10 without spin, then relaxed each glass's atoms and volume at 0 K. Springs kept the hot anions from pairing. So fast a quench leaves more disorder than a real glass has, and the composition may really crystallise or unmix.", "cell": "Number 5 of 6. One cell's values scatter about the glass's.", "atoms_in_the_cell": {"Al": 5, "Hf": 8, "O": 66, "Ta": 17}, "structure": {"method": "A learned potential's quench, last relaxed in r²SCAN+rVV10 by our DFT code.", "cubic_cell_side_angstrom": 10.739, "positions_angstrom": {"Al": [[1.26, 4.27, 2.56], [1.72, 4.42, 6.68], [6.27, 10.68, 8.37], [1.05, 1.15, 3.77], [0.74, 0.61, 9.79]], "Hf": [[7.51, 3.86, 5.84], [4.83, 5.45, 0.0], [1.98, 7.93, 10.01], [7.21, 7.31, 7.3], [9.72, 1.73, 1.26], [4.42, 2.92, 5.17], [1.6, 4.01, 9.84], [0.71, 9.1, 7.15]], "O": [[3.41, 1.82, 7.82], [3.18, 0.51, 1.55], [3.1, 7.83, 3.49], [2.05, 10.45, 6.57], [1.21, 3.32, 7.99], [4.89, 3.68, 1.21], [5.76, 10.07, 0.37], [7.1, 5.49, 6.71], [8.38, 3.0, 7.37], [4.62, 6.25, 1.83], [8.89, 7.26, 5.66], [9.43, 8.56, 3.3], [6.2, 1.46, 1.79], [3.61, 4.1, 9.42], [6.56, 0.11, 6.69], [0.87, 2.2, 10.56], [8.72, 4.83, 4.41], [7.07, 9.2, 8.9], [9.17, 4.71, 9.56], [0.81, 5.84, 9.75], [2.33, 4.13, 1.07], [0.8, 7.67, 5.64], [3.96, 1.76, 10.43], [2.45, 8.19, 7.97], [4.61, 10.23, 8.79], [9.73, 9.78, 6.1], [8.85, 8.36, 0.21], [4.42, 0.99, 5.4], [4.34, 2.34, 3.17], [6.21, 4.12, 9.53], [0.53, 1.66, 5.36], [10.47, 3.64, 1.78], [10.4, 10.68, 0.21], [1.15, 9.29, 2.21], [2.81, 5.67, 7.07], [3.36, 6.56, 10.1], [0.05, 5.64, 3.19], [6.83, 8.51, 1.9], [5.31, 7.13, 7.98], [4.95, 9.95, 3.33], [2.55, 3.16, 5.78], [2.31, 10.7, 3.98], [7.06, 4.9, 2.13], [4.23, 9.04, 6.09], [7.32, 10.44, 4.13], [5.19, 4.52, 3.97], [3.36, 8.88, 0.72], [6.33, 1.63, 8.94], [6.33, 6.77, 10.44], [0.32, 0.67, 8.11], [6.85, 8.52, 5.66], [2.07, 10.19, 9.79], [4.58, 6.63, 5.29], [8.56, 7.01, 8.68], [10.48, 0.62, 2.76], [6.63, 2.63, 4.48], [0.35, 7.8, 0.58], [1.78, 2.52, 2.86], [0.19, 4.99, 6.08], [8.64, 2.09, 10.32], [8.42, 10.63, 1.62], [2.48, 5.04, 3.64], [9.2, 5.97, 1.03], [0.11, 8.2, 8.86], [5.47, 3.36, 6.87], [8.27, 2.84, 2.33]], "Ta": [[3.37, 2.44, 1.58], [4.79, 2.75, 8.62], [2.96, 9.52, 2.72], [8.96, 4.74, 2.44], [8.55, 9.11, 4.89], [1.61, 1.47, 6.88], [9.81, 6.69, 10.05], [10.42, 6.33, 4.97], [10.15, 9.31, 1.57], [3.83, 7.26, 6.93], [6.63, 10.41, 2.25], [6.26, 3.21, 2.64], [3.99, 6.09, 3.55], [5.44, 10.18, 5.33], [3.89, 10.52, 10.45], [6.96, 8.44, 10.71], [7.98, 3.37, 9.18]]}}, "density": {"method": "The volume that VASP's r²SCAN+rVV10 gave after the learned potential's quench.", "known_error": "It was 4% from the measured density (root mean square) in 45 oxide glasses and dense films.", "g_per_cm3": 7.64}, "thermal_conductivity": {"method": "Calculated by the harmonic theory of Allen and Feldman, in r²SCAN+rVV10 without spin, by our plane-wave PAW DFT code. That relaxed the cell's atoms again at its volume, to 0.003 eV/Å, and found its force constants by perturbation theory, at 500 eV and Γ. They were interpolated to 4×4×4 wavevectors, with the long-ranged forces of the Born charges. A mode's diffusivity sums its couplings to the others by the heat flux, and we gave that sum's delta function a Gaussian's standard deviation of 1.2 meV, which is four spacings of the lower half of the modes. The modes have Bose–Einstein statistics, and the structure is frozen at every temperature. Anharmonicity, the long free paths of sound waves, any electrons' heat and a film's interfaces are left out.", "known_error": "It usually reads low, and it failed its check on films. For about 55 bulk oxide glasses at room temperature, it gave a median 0.8 of the measured value, and 0.65 to 1.1 for eight in ten. About a quarter of those were measured as diffusivities, which we multiplied by our own heat capacities. For 19 oxide and nitride films the median was 0.8 too, but that range was 0.5 to 1.6, and it predicted the changes between one laboratory's films no better than assuming none. In–Zn and In–Ga–Zn oxides read 0.45 to 0.75, and no oxide of Hf or Zr could be checked. Other temperatures are nearly unchecked, and the cold values can be much lower still, as Si₃N₄'s was at 100 K.", "at_300_k_w_per_m_k": 0.731, "along_x_y_and_z_at_300_k_w_per_m_k": [0.758, 0.737, 0.698], "by_temperature_w_per_m_k": {"100 K": 0.367, "150 K": 0.501, "200 K": 0.6, "250 K": 0.675, "300 K": 0.731, "400 K": 0.805, "500 K": 0.848, "600 K": 0.875}}, "dielectric_response": {"method": "Perturbation theory in r²SCAN+rVV10 by our DFT code, on a shifted 2×2×2 mesh, with the ions' part from the harmonic modes at Γ. One soft mode can dominate that part in a cell.", "known_error": "These weren't themselves checked against measurements. In 356 oxide cells both constants were a median 2% above those of a method in VASP, whose static constant erred by about 25% against measured oxides. That one was 1.6 to 1.8 times too high for five of nine films with much La or Zr, and only 0.4 to 0.6 of the four highest measured constants, those of Nb₂O₅, SrTa₂O₆, LaLuO₃ and a bismuth borate.", "electronic_dielectric_constant": 4.13, "static_dielectric_constant": 17.2, "mean_born_charges_e": {"Al": 3.11, "Hf": 5.25, "O": -2.36, "Ta": 5.79}}, "run_times": ["r²SCAN+rVV10 relaxation, perturbation theory with a field and Allen–Feldman sums in our DFT code (96 atoms): 517 s on 16 vCPUs (AMD EPYC)."]}